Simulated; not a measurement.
{"formula": "LiNb5O8", "space_group": "P2_1/c", "property": "effective masses", "method": {"name": "r²SCAN without spin–orbit coupling or phonons, as the bare bands' conductivity masses, averaged over each edge's carriers at 300 K", "program": "The DFT code and BoltzTraP2 26.3.1", "known_error": "Our tests don't cover masses that fail their checks, or that are from a gap under 0.1 eV."}, "notes": ["Carrier masses, by BoltzTraP2 on the DFT code's bands in r²SCAN without spin–orbit coupling, whose gap is 0.08 eV. They are averaged over the carriers in all of a band edge's valleys at 300 K, with one relaxation time. Below, k is in the reciprocal axes of the conventional cell. The figures in these notes are only a guide, and aren't given as values."], "caution": "Some of these results are doubtful; see the notes after them.", "structure": {"cell": {"a": 8.133, "b": 9.724, "c": 10.068, "beta": 109.6}, "sites": [["Li", "4e", 0.1116, 0.074, 0.4754], ["Nb", "4e", 0.1032, 0.1199, 0.8086], ["Nb", "4e", 0.1218, 0.631, 0.4815], ["Nb", "4e", 0.2914, 0.6207, 0.2923], ["Nb", "4e", 0.294, 0.1091, 0.1043], ["Nb", "4e", 0.4935, 0.1474, 0.8979], ["O", "4e", 0.0919, 0.5004, 0.6445], ["O", "4e", 0.1019, 0.2349, 0.9816], ["O", "4e", 0.1089, 0.5013, 0.1503], ["O", "4e", 0.1042, 0.7499, 0.8144], ["O", "4e", 0.2829, 0.2432, 0.2705], ["O", "4e", 0.2965, 0.7507, 0.1276], ["O", "4e", 0.4897, 0.2267, 0.0786], ["O", "4e", 0.4931, 0.5043, 0.2641]], "relaxed_in": "r²SCAN", "starting_structure": "a calculated one from the Materials Project"}, "values": {"electron_mass_mₑ": null, "hole_mass_mₑ": null}, "ground_state": {"method": "r²SCAN", "program": "dft", "energy_above_hull_meV_per_atom": 124, "magnetic_order": "none"}, "notes_on_the_results": {"notes": ["Electrons, whose edge lies at Γ: 0.79 mₑ at 10° from [101], 3.56 along b and 8.25 at 3° from [10−1], with a harmonic mean of 1.80. Their density-of-states mass, with all bands and valleys, is 3.10 mₑ. At the edge's own wavevector, the next band lies 0.37 eV higher. Among the states within 0.1 eV of the edge, that vertical distance falls to zero.", "Holes, whose edge lies at a point near k = (0.38, 0, −0.05): 3.68 mₑ at 4° from the normal to the ab plane, 4.13 along b and 4.95 at 4° from a, with a harmonic mean of 4.19. Their density-of-states mass, with all bands and valleys, is 6.84 mₑ. At the edge's own wavevector, the next band lies 0.28 eV lower. Among the states within 0.1 eV of the edge, that vertical distance falls to zero.", "With a gap under 0.1 eV the masses are unsure, since a slight error in the levels could close it, or change a light mass greatly.", "The remaining notes are on the crystal's structure and ground state.", "In r²SCAN, a gap as narrow as this crystal's is often half the real one, or less."]}, "run_times": {"this_property": ["r²SCAN single point with band energies, 7 runs (56 atoms, 60 k-points): from 25 s (bands at 1 k-point) to 4.6 min (bands at 320 k-points) on 16 vCPUs (AMD EPYC), summing to 15 min.", "BoltzTraP2, band interpolation and Boltzmann transport (56 atoms, 10 bands, 471 irreducible k-points): 9 s on 4 vCPUs (AMD EPYC).", "Together these used 4.0 vCPU-hours."]}}